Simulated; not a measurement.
{"material": "Tl(0001) on C(001) (diamond structure)", "family": "metal films on covalent crystals", "design": {"metal": "Tl(0001)", "substrate": "diamond(001)"}, "interface": "Tl(0001) on C(001) (diamond structure)", "metal_structure": "hcp", "model": "A clean film on a clean face, at 0 K. It is strained to a common cell with at least six of its atoms to a layer, and never to a smaller one or a multiple of that, even where the two lattices match, so it usually meets the face at many different sites. The work of adhesion is the work to part them, or twice the metal's surface energy if that is less. The contact angle follows from it by the Young–Dupré equation.", "method": "r²SCAN+rVV10 with PAW at 450 eV, in the DFT code. The learned potential PET-MAD searched for the face's reconstruction and the film's placing, and DFT relaxed the lowest that it found, with the ceramic's lower half held and the film's outer layers rigid. There is no dipole correction. Each material's crystal and surface energy, and an insulator's band edges, were calculated once beforehand, and aren't among this design's timed runs.", "check_against_measurements": {"summary": "This method failed its check. The work of adhesion was compared with published wetting, mostly read at second hand. Nearly all is of liquid drops, whose works were divided by 0.78, the median ratio of the liquids' measured tensions to the calculated surface energies. On 27 pairs, changes were 0.65 J/m² off, where 0.45 was allowed and predicting none gives 0.61, and the values were 0.7 J/m² too high on average, perhaps because the measured faces were oxidised. Changes of metal on one crystal were 0.44 off, against 0.70, and changes of crystal 0.92, against 0.36. The angle was not scored, and the height and the barrier are unchecked. Only six of the listed crystals were compared, and no film of Sb, Bi or a compound.", "properties": {}}, "work_of_adhesion_J_per_m2": 0.94, "work_to_part_J_per_m2": 1.22, "work_to_part_before_sides_relax_J_per_m2": 2.15, "work_to_part_by_PET_MAD_J_per_m2": 0.78, "given_back_as_sides_relax_J_per_m2": {"film": 0.18, "ceramic": 0.74}, "contact_angle_degrees": 0, "metal_surface_energy_J_per_m2": 0.47, "ceramic_surface_energy_mean_of_both_faces_J_per_m2": 5.57, "first_layer_above_highest_ceramic_atom_angstrom": 2.1, "first_layer_to_nearest_ceramic_atom": {"Tl–C": {"least_angstrom": 2.4, "mean_angstrom": 2.43, "film_atoms": 6, "film_atoms_near_the_least": 6, "near_means_within_angstrom": 0.35}}, "in_the_top_angstrom_of_a_cell_of_the_bare_face": "4 C", "area_angstrom2": 63.3, "film_principal_strains": [0.0198, -0.0187], "angle_as_laid_between_film_shortest_in_plane_bond_and_face_shortest_repeat_degrees": 14.0, "k_mesh": [4, 3, 1], "electron_barrier_with_HSE06_edges_eV": 4.26, "ceramic_HSE06_gap_on_its_mesh_eV": 5.34, "barrier_range_over_the_middle_atoms_eV": 0.41, "barrier_definition": "The bulk's HSE06 conduction edge, lined up on the electrostatic potential at the slab's middle atoms, less the slab's r²SCAN+rVV10 Fermi level. The range is the span of those atoms' line-ups. That span is between single sites of a thin, relaxed slab, and isn't the mean's error. In 173 test designs the innermost atoms alone moved the mean by at most about 0.25 eV.", "bulk_HSE06_and_r2SCAN_edges_seconds_on_16_CPUs": 7, "structure_relaxed_by_PET_MAD": {"cell_angstrom": [[5.032, 5.032, 0.0], [-5.032, 7.548, 0.0], [0.0, 0.0, 29.656]], "elements": ["C", "C", "C", "C", "C", "C", "C", "C", "C", "C", "C", "C", "C", "C", "C", "C", "C", "C", "C", "C", "C", "C", "C", "C", "C", "C", "C", "C", "C", "C", "C", "C", "C", "C", "C", "C", "C", "C", "C", "C", "C", "C", "C", "C", "C", "C", "C", "C", "C", "C", "C", "C", "C", "C", "C", "C", "C", "C", "C", "C", "C", "C", "C", "C", "C", "C", "C", "C", "C", "C", "C", "C", "C", "C", "C", "C", "C", "C", "C", "C", "C", "C", "C", "C", "C", "C", "C", "C", "C", "C", "C", "C", "C", "C", "C", "C", "C", "C", "C", "C", "Tl", "Tl", "Tl", "Tl", "Tl", "Tl", "Tl", "Tl", "Tl", "Tl", "Tl", "Tl", "Tl", "Tl", "Tl", "Tl", "Tl", "Tl", "Tl", "Tl", "Tl", "Tl", "Tl", "Tl"], "positions_angstrom": [[0.687, 1.26, 5.5], [0.687, 3.776, 5.5], [0.687, 6.292, 5.5], [0.687, 8.807, 5.5], [0.687, 11.323, 5.5], [-0.688, 8.808, 5.5], [-0.688, 11.323, 5.5], [-0.688, 1.26, 5.5], [-0.688, 3.776, 5.5], [-0.688, 6.292, 5.5], [-3.866, 7.549, 6.179], [1.165, 2.517, 6.179], [1.165, 5.033, 6.179], [1.165, 7.549, 6.179], [1.165, 10.065, 6.179], [-1.166, 7.549, 6.179], [-1.166, 10.065, 6.179], [3.866, 5.034, 6.179], [-1.166, 2.518, 6.179], [-1.166, 5.034, 6.179], [-0.0, 0.001, 7.237], [-0.0, 2.517, 7.237], [-0.0, 5.033, 7.237], [-0.0, 7.549, 7.237], [-0.0, 10.065, 7.237], [-2.516, 7.549, 6.983], [2.516, 2.517, 6.983], [2.516, 5.033, 6.983], [2.516, 7.549, 6.983], [-2.516, 5.033, 6.983], [-2.516, 8.806, 7.928], [2.516, 3.775, 7.928], [2.516, 6.291, 7.928], [-2.516, 3.775, 7.928], [-2.516, 6.291, 7.928], [-0.0, 1.259, 8.072], [-0.0, 3.775, 8.072], [-0.0, 6.291, 8.072], [-0.0, 8.807, 8.072], [-0.0, 11.323, 8.072], [1.258, 1.258, 8.896], [1.258, 3.774, 8.896], [1.258, 6.29, 8.896], [1.258, 8.806, 8.896], [-3.774, 6.29, 8.896], [-1.258, 8.806, 8.896], [3.774, 3.774, 8.896], [3.774, 6.29, 8.896], [-1.258, 3.774, 8.896], [-1.258, 6.29, 8.896], [-3.749, 7.549, 9.784], [1.282, 2.516, 9.785], [1.282, 5.03, 9.786], [1.281, 7.547, 9.786], [1.282, 10.064, 9.784], [-1.282, 7.549, 9.786], [-1.283, 10.065, 9.786], [3.749, 5.031, 9.785], [-1.284, 2.515, 9.784], [-1.283, 5.031, 9.784], [-0.0, 0.0, 10.61], [-0.002, 2.516, 10.611], [-0.001, 5.03, 10.614], [-0.001, 7.549, 10.616], [-0.001, 10.066, 10.614], [-2.514, 7.551, 10.74], [2.516, 2.518, 10.744], [2.514, 5.03, 10.744], [2.513, 7.545, 10.74], [-2.516, 5.032, 10.738], [-2.516, 8.812, 11.676], [2.515, 3.774, 11.681], [2.514, 6.284, 11.676], [-2.518, 3.77, 11.667], [-2.516, 6.295, 11.668], [0.002, 11.326, 11.45], [-0.001, 1.258, 11.444], [-0.003, 3.771, 11.452], [-0.002, 6.285, 11.452], [-0.0, 8.814, 11.453], [1.156, 1.261, 12.468], [1.154, 3.769, 12.49], [1.159, 6.28, 12.496], [1.166, 8.808, 12.475], [-3.864, 6.294, 12.472], [-1.165, 8.816, 12.499], [-1.157, 11.324, 12.486], [3.87, 6.285, 12.469], [-1.174, 3.768, 12.475], [-1.171, 6.288, 12.478], [-4.275, 7.554, 13.224], [0.739, 2.509, 13.229], [0.724, 5.021, 13.244], [0.731, 7.547, 13.204], [0.781, 10.068, 13.226], [-0.736, 7.548, 13.207], [-0.735, 10.074, 13.251], [4.283, 5.034, 13.23], [-0.763, 2.506, 13.227], [-0.781, 5.026, 13.224], [1.691, 13.384, 15.419], [-1.038, 10.897, 15.594], [-4.173, 11.774, 15.656], [-1.779, 14.291, 15.416], [-0.06, 7.55, 15.796], [2.46, 10.058, 15.251], [3.727, 11.201, 18.572], [1.294, 8.794, 18.57], [-2.11, 9.538, 18.609], [0.384, 12.088, 18.428], [-2.941, 12.98, 18.64], [-0.393, 15.423, 18.484], [2.233, 12.721, 21.397], [-0.283, 10.205, 21.397], [-3.638, 11.044, 21.397], [-1.122, 13.56, 21.397], [0.555, 6.851, 21.397], [3.071, 9.366, 21.397], [3.63, 11.323, 24.156], [1.114, 8.807, 24.156], [-2.24, 9.646, 24.156], [0.276, 12.162, 24.156], [-3.079, 13.001, 24.156], [-0.563, 15.517, 24.156]]}, "structure_relaxed_by_DFT": {"cell_angstrom": [[5.032, 5.032, 0.0], [-5.032, 7.548, 0.0], [0.0, 0.0, 29.656]], "elements": ["C", "C", "C", "C", "C", "C", "C", "C", "C", "C", "C", "C", "C", "C", "C", "C", "C", "C", "C", "C", "C", "C", "C", "C", "C", "C", "C", "C", "C", "C", "C", "C", "C", "C", "C", "C", "C", "C", "C", "C", "C", "C", "C", "C", "C", "C", "C", "C", "C", "C", "C", "C", "C", "C", "C", "C", "C", "C", "C", "C", "C", "C", "C", "C", "C", "C", "C", "C", "C", "C", "C", "C", "C", "C", "C", "C", "C", "C", "C", "C", "C", "C", "C", "C", "C", "C", "C", "C", "C", "C", "C", "C", "C", "C", "C", "C", "C", "C", "C", "C", "Tl", "Tl", "Tl", "Tl", "Tl", "Tl", "Tl", "Tl", "Tl", "Tl", "Tl", "Tl", "Tl", "Tl", "Tl", "Tl", "Tl", "Tl", "Tl", "Tl", "Tl", "Tl", "Tl", "Tl"], "positions_angstrom": [[0.687, 1.26, 5.5], [0.687, 3.776, 5.5], [0.687, 6.292, 5.5], [0.687, 8.807, 5.5], [0.687, 11.323, 5.5], [-0.688, 8.808, 5.5], [-0.688, 11.323, 5.5], [-0.688, 1.26, 5.5], [-0.688, 3.776, 5.5], [-0.688, 6.292, 5.5], [-3.866, 7.549, 6.179], [1.165, 2.517, 6.179], [1.165, 5.033, 6.179], [1.165, 7.549, 6.179], [1.165, 10.065, 6.179], [-1.166, 7.549, 6.179], [-1.166, 10.065, 6.179], [3.866, 5.034, 6.179], [-1.166, 2.518, 6.179], [-1.166, 5.034, 6.179], [-0.0, 0.001, 7.237], [-0.0, 2.517, 7.237], [-0.0, 5.033, 7.237], [-0.0, 7.549, 7.237], [-0.0, 10.065, 7.237], [-2.516, 7.549, 6.983], [2.516, 2.517, 6.983], [2.516, 5.033, 6.983], [2.516, 7.549, 6.983], [-2.516, 5.033, 6.983], [-2.516, 8.806, 7.928], [2.516, 3.775, 7.928], [2.516, 6.291, 7.928], [-2.516, 3.775, 7.928], [-2.516, 6.291, 7.928], [-0.0, 1.259, 8.072], [-0.0, 3.775, 8.072], [-0.0, 6.291, 8.072], [-0.0, 8.807, 8.072], [-0.0, 11.323, 8.072], [1.258, 1.258, 8.896], [1.258, 3.774, 8.896], [1.258, 6.29, 8.896], [1.258, 8.806, 8.896], [-3.774, 6.29, 8.896], [-1.258, 8.806, 8.896], [3.774, 3.774, 8.896], [3.774, 6.29, 8.896], [-1.258, 3.774, 8.896], [-1.258, 6.29, 8.896], [-3.748, 7.55, 9.782], [1.282, 2.516, 9.784], [1.281, 5.031, 9.786], [1.281, 7.549, 9.785], [1.284, 10.064, 9.783], [-1.282, 7.55, 9.786], [-1.282, 10.064, 9.785], [3.748, 5.03, 9.782], [-1.284, 2.517, 9.782], [-1.282, 5.032, 9.785], [-0.001, 0.001, 10.606], [-0.003, 2.517, 10.611], [-0.0, 5.031, 10.62], [-0.0, 7.552, 10.62], [0.002, 10.064, 10.614], [-2.513, 7.554, 10.739], [2.516, 2.517, 10.742], [2.513, 5.028, 10.739], [2.513, 7.547, 10.736], [-2.514, 5.036, 10.736], [-2.516, 8.812, 11.675], [2.516, 3.771, 11.677], [2.513, 6.282, 11.665], [-2.516, 3.776, 11.662], [-2.513, 6.3, 11.668], [0.005, 11.325, 11.446], [-0.006, 1.258, 11.443], [-0.002, 3.769, 11.463], [-0.001, 6.293, 11.461], [0.002, 8.814, 11.466], [1.154, 1.264, 12.451], [1.163, 3.765, 12.502], [1.171, 6.285, 12.48], [1.18, 8.812, 12.473], [-3.858, 6.3, 12.464], [-1.164, 8.817, 12.503], [-1.156, 11.321, 12.459], [3.857, 6.285, 12.461], [-1.182, 3.771, 12.47], [-1.17, 6.299, 12.483], [-4.264, 7.56, 13.219], [0.754, 2.502, 13.257], [0.742, 5.028, 13.238], [0.806, 7.549, 13.233], [0.799, 10.076, 13.242], [-0.749, 7.555, 13.25], [-0.757, 10.081, 13.261], [4.266, 5.031, 13.224], [-0.809, 2.507, 13.238], [-0.796, 5.032, 13.224], [1.317, 13.933, 15.319], [-1.347, 11.395, 15.346], [-4.455, 12.314, 15.647], [-2.312, 14.834, 15.107], [-0.678, 7.931, 15.622], [2.254, 10.454, 15.145], [3.875, 10.975, 18.222], [1.406, 8.449, 18.08], [-2.017, 9.494, 18.277], [0.684, 11.769, 17.997], [-2.708, 12.766, 18.325], [-0.324, 15.117, 18.03], [2.405, 12.607, 20.917], [-0.11, 10.092, 20.917], [-3.465, 10.93, 20.917], [-0.949, 13.446, 20.917], [0.728, 6.737, 20.917], [3.244, 9.253, 20.917], [3.803, 11.21, 23.675], [1.287, 8.694, 23.675], [-2.067, 9.532, 23.675], [0.449, 12.048, 23.675], [-2.906, 12.887, 23.675], [-0.39, 15.403, 23.675]]}, "work_of_adhesion_is_capped": "The calculated work to part is larger than the metal's own work of cohesion, so the work of adhesion is the latter. The work to part is the interface's, and a margin of under about 0.1 J/m² doesn't settle which would break first.", "run_times": ["search of a film's placings with PET-MAD (124 atoms): 85 s on 16 vCPUs (AMD EPYC).", "r²SCAN+rVV10 relaxation of a slab, 5 runs (24 to 124 atoms): 145 to 686 s each on 16 vCPUs (AMD EPYC, Intel Xeon).", "r²SCAN+rVV10 levels of a slab (124 atoms): 36 s on 16 vCPUs (AMD EPYC)."]}